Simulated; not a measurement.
{"series": "Films of ZrMo2 (space group Fd-3m) with diffuse faces", "what_changes": "the face and the current's direction", "about": "These values are gathered from the members' own records, and the series may have further members that aren't given here. A pair of members is compared in the methods that have both. The methods disagree on it if two put it in opposite orders, each by more than any stated margin, and it's otherwise too close to tell if one is within that margin. Signs are counted likewise. A percentage is null where the mean size is within the margin. Agreement between methods doesn't show that they're right.", "quantities": [{"quantity": "the resistivity at 10 nm and 295 K, in µΩ cm", "methods_and_checks": ["Plane-wave PAW DFT, on perfect crystals, each at its functional's own 0 K lattice. Each film or square line is a flawless single crystal at 295 K, with the bulk's bands, and with walls that are assumed to scatter every electron diffusely. Grain boundaries, liners, surface states and confinement are left out, so the narrowest widths only show that model's limit. It's solved in the relaxation-time approximation, in which each state takes the transport time of the nearest patch of the Fermi surface in the bulk's full Boltzmann solution for scattering by phonons. A mean is over 192 evenly spread orientations, as for long grains in series. This model passed its lab check on elemental metals' films. With diffuse faces the main method differed from 16 measured rises in resistivity of thin single-crystal films, of 6 elemental metals and nearly all from one laboratory, by 39% on average (12 too low), where our limit for passing is 50%, and gave about half of the one magnet's. It differed from 12 less certain values by a factor of 1.5 on average. An earlier study of this model missed a stricter limit on more films. Lines are unchecked. No compound has a firm check. The indices count a conventional cell whose a, b and c are 7.59, 7.59 and 7.59 Å."], "members": [{"member": "(001), with the current along [110]", "r²SCAN": 18.8, "PBEsol": 18.2, "RPBE": 19.6, "r²SCAN with spin–orbit coupling": 18.9}, {"member": "(001), with the current at right angles to [110]", "r²SCAN": 18.8, "PBEsol": 18.2, "RPBE": 19.6, "r²SCAN with spin–orbit coupling": 18.9}, {"member": "(110), with the current along [1-10]", "r²SCAN": 18.1, "PBEsol": 17.4, "RPBE": 18.8, "r²SCAN with spin–orbit coupling": 18.2}, {"member": "(110), with the current at right angles to [1-10]", "r²SCAN": 19.6, "PBEsol": 19.0, "RPBE": 20.3, "r²SCAN with spin–orbit coupling": 19.7}, {"member": "(111), with the current along [10-1]", "r²SCAN": 17.9, "PBEsol": 17.2, "RPBE": 18.6, "r²SCAN with spin–orbit coupling": 17.9}, {"member": "(111), with the current at right angles to [10-1]", "r²SCAN": 17.9, "PBEsol": 17.2, "RPBE": 18.6, "r²SCAN with spin–orbit coupling": 17.9}], "agreement": {"margin": 0.2, "all methods": {"on_each_member's_sign": {"agree": 6, "disagree": 0}, "on_each_pair's_order": {"agree": 11, "disagree": 0, "too_close_to_tell": 4}}, "PBEsol against r²SCAN": {"on_each_member's_sign": {"agree": 6, "disagree": 0}, "on_each_pair's_order": {"agree": 11, "disagree": 0, "too_close_to_tell": 4}, "mean_difference": -0.65, "mean_absolute_difference_as_percent_of_the_mean_size": 3.5, "mean_absolute_difference_in_changes_between_members_as_percent_of_their_mean_size": 7.6}, "RPBE against r²SCAN": {"on_each_member's_sign": {"agree": 6, "disagree": 0}, "on_each_pair's_order": {"agree": 11, "disagree": 0, "too_close_to_tell": 4}, "mean_difference": 0.733, "mean_absolute_difference_as_percent_of_the_mean_size": 4.0, "mean_absolute_difference_in_changes_between_members_as_percent_of_their_mean_size": 6.7}, "r²SCAN with spin–orbit coupling against r²SCAN": {"on_each_member's_sign": {"agree": 6, "disagree": 0}, "on_each_pair's_order": {"agree": 11, "disagree": 0, "too_close_to_tell": 4}, "mean_difference": 0.0667, "mean_absolute_difference_as_percent_of_the_mean_size": 0.4, "mean_absolute_difference_in_changes_between_members_as_percent_of_their_mean_size": 6.7}}}]}